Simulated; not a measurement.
{"formula": "TbOsB2", "space_group": "Pnma", "property": "Mössbauer parameters", "of": {"nucleus": "189Os"}, "method": {"name": "r²SCAN", "program": "our DFT code", "known_error": "These runs use's own PAW data, which differ from the ground state's."}, "notes": ["The parameters are for atoms at rest. Velocities are for the γ ray of 36.2 keV. The coupling is eQVzz, for the ground level's tabulated quadrupole moment Q of +860 mb (Stone, IAEA, INDC(NDS)-0833, 2021).", "The isomer shift is against a source of ¹⁸⁹Ir, from the density at the nucleus by a straight line that is fitted to the measured shifts of 5 sites. So few sites, none of them in an alloy, make the known error itself unsure, and three of them are complex ions, which we calculated in salts of our own choice. We haven't compared this nucleus's calculated couplings with measured ones. Any hyperfine field from the 4f moments of Tb is left out.", "Spin–orbit coupling is left out, which can move the gradients at and beside Os. In our tests it moved some heavy elements' by next to nothing, and Bi's in Bi₂Se₃ by over half.", "The remaining notes are on the crystal's structure and ground state.", "Tb is calculated as trivalent, with its 4f electrons held in the core, so their moment and levels are left out. Its PAW file is pslibrary's, regenerated with an added f projector that was set by agreement with VASP.", "The ground state's values with spin–orbit coupling are our DFT code's without it, plus the changes that VASP finds in r²SCAN, since our DFT code can't add it with our PAW files that hold 4f electrons in the core."], "values": {"sites": {"Os": {"isomer_shift_mm_per_s": -0.04, "quadrupole_coupling_mm_per_s": 11.65, "Vzz_1e21_V_per_m2": 16.4, "asymmetry": 0.75, "Vzz_axis": "at 52° to its shortest bond (to B)"}}}, "structure": {"cell": {"a": 5.893, "b": 5.315, "c": 6.384}, "sites": [["Tb", "4c", 0.009, 0.25, 0.164], ["Os", "4c", 0.1771, 0.25, 0.6806], ["B", "8d", 0.136, 0.5825, 0.459]], "relaxed_in": "r²SCAN", "starting_structure": "a calculated one from the Materials Project"}, "ground_state": {"method": "r²SCAN", "program": "our DFT code", "energy_above_hull_meV_per_atom": 0, "magnetic_order_without_4f_moments": "none"}, "notes_on_the_results": {"notes": ["By Löwdin's projections in our DFT code, Os's d orbitals hold 6.80 electrons, and dxy + dx²−y² − (dxz + dyz)/2 − dz² is −0.23, with z along the axis of Vzz. These counts move charge from anions to cations, so they compare only between sites with like neighbours, and to about 0.03 electron. A positive imbalance makes Vzz more positive, but uneven p orbitals, which aren't counted, often outweigh it."]}, "run_times": {"this_property": ["Our DFT code, r²SCAN single point with electric field gradients (16 atoms, 960 k-points): 2.2 min on 4 vCPUs (Intel Xeon).", "Our DFT code, r²SCAN single point with electric field gradients on a coarser k-mesh as a check (16 atoms, 448 k-points): 64 s on 4 vCPUs (Intel Xeon).", "Our DFT code, r²SCAN single point (16 atoms, 448 k-points): 13 s on 16 vCPUs (AMD EPYC).", "Together these used 16 vCPU-minutes."]}}